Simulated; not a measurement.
{"property": "how strain changes a hop's barrier", "host": "wurtzite AlN", "formula": "AlN", "defect": "Fe on a site of Al paired with a vacancy of Al", "symbol": "Fe_Al–v_Al", "method": "Plane-wave PAW DFT, in a supercell of 160 sites with one k-point away from Γ, Gaussian smearing of 0.01 eV and no symmetry, at 0 K and without vibrations, dispersion or spin–orbit coupling. The starts are the lowest form and the highest saddle of the lowest path for long-range travel that a search with elastic bands had found in r²SCAN, without strain and with an older build. That path keeps the vacancy within 4.4 Å of the guest. r²SCAN relaxed the atoms to 0.005 eV/Å without strain, and to 0.01 at each strain of the series. The saddle, to twice those forces, came from a minimum-mode search that tested its curvature and order once but not its ends, and was mostly followed by relaxations across that mode and our own Newton steps along it. HSE06 and PBEsol each moved the atoms again, without strain. Each method has its own lattice and elastic constants, and its cutoff's middle is 570 eV in r²SCAN, 510 eV in HSE06 and 510 eV in PBEsol. Each relaxed cell was searched for lower electronic states, with an open shell's net spin held. A strained one starts from the unstrained structure and magnetic order, so another form may come lower under strain. Dipoles come from the stress less the perfect supercell's, averaged over the defect's own symmetry. Charged formation energies have Kumagai and Oba's correction, with r²SCAN's static permittivity and its slope in the strain. Their dipoles take the band edge's own slope, in place of the program's estimated offset. A barrier is a plain difference of energies.", "known_error": "This kind missed its check against measurements. The main methods missed five measured migration volumes, all small, by 93% of their mean size on average. Only one was in a host with a gap, germanium, where r²SCAN has the right sign but over twice the size. No saddle's anisotropy was checked. A migration volume can depend on the supercell's size, mostly in oxides and Ge. In r²SCAN a larger supercell changed 13 of 77 migration volumes by over 10% and 0.5 Å³, with a median of 19% among those. Ten of them were among the 32 in oxides, and two among the five in Ge.", "definitions": "Strain and stress are positive in tension. The conventional cell's a lies along x and its b in the plane of x and y, and tensors are listed as xx, yy, zz, yz, xz and xy. The elastic dipole is minus the formation energy's slope in the strain, with the atoms' chemical potentials fixed. The relaxation volume is that energy's slope in the pressure, where 1 Å³ is 6.24 meV/GPa. It's the crystal's change of volume at a fixed number of sites. An atom's listed neighbours are only its nearest, and may leave out bonds that are over about a tenth longer. So these volumes and the series leave out the new site that a vacancy's atom may take elsewhere, which its formation volume and enthalpy would include. A charged defect's values depend on where its electrons go, and have the Fermi level tied to the valence band's top unless they name the conduction band. Where a strain splits either edge, dipoles and slopes take its mean. The barrier is the saddle's energy over the lowest form's, which needn't lie beside it, and leaves out the defect's formation. The migration dipole is the saddle's less the mean over the lowest form's orientations, and a positive migration volume means that pressure raises the barrier. Under biaxial strain the crystal is a film on the named plane with a free face, and under uniaxial stress a bar along the named direction with free sides, both by linear elasticity. Slopes are for the printed orientation under each equivalent plane or direction. The series takes at each sign the one that lowers the energy most, as if the defect could turn, and does so for the form and the saddle separately, so it gives the easiest copy of this hop, which needn't be enough for long-range travel. The barrier's slopes hold only while a strain splits the lowest form's orientations by less than kT.", "notes": ["Another saddle on the path lay within 0.15 eV of this one, and could become the highest under strain.", "Another form lay within 0.15 eV of the lowest, and could fall below it under strain.", "Another path's top lay within 0.15 eV of this saddle, and could come lower under strain.", "This charge needn't be the stable one at a given Fermi level.", "Without strain, one such path runs only within one plane, or any equivalent one, and the search found none as low that spreads further.", "All the methods share a supercell and k-point that needn't have the host's symmetry. Where an unpaired electron has nearly equal orbitals to choose from, that can pick one or turn the dipole."], "host_crystal": {"space_group": "P6_3mc", "a_b_c_Å": {"r²SCAN": [3.107, 3.107, 4.979], "HSE06": [3.105, 3.105, 4.968], "PBEsol": [3.113, 3.113, 4.982]}, "volume_per_atom_Å3": {"r²SCAN": 10.41, "HSE06": 10.37, "PBEsol": 10.45}, "bulk_modulus_GPa": {"r²SCAN": 210, "HSE06": 212, "PBEsol": 200}, "elastic_constants_in_r²SCAN_GPa": {"C11": 407, "C12": 137, "C13": 105, "C33": 383, "C44": 123, "C66": 135}, "band_gap_eV": {"r²SCAN": 4.91, "HSE06": 5.62, "PBEsol": 4.11}, "gap_under_pressure_meV_per_GPa": {"r²SCAN": 42.1, "HSE06": 43.7, "PBEsol": 41.2}}, "lowest_form": {"charge": -3, "net_spin_μB": 5, "structure_in_r²SCAN": {"point_group_within_0.04_Å": "m", "in_words": "One Fe has 4 N at 1.84 to 2.01 Å, and lies on a site of Al, which in the perfect crystal has 4 neighbours at a mean 1.89 Å. A site of Al, which in the perfect crystal has 4 neighbours at a mean 1.89 Å, is empty, with 3 N at 2.07 to 2.11 Å and 1 N at 2.33 Å from its middle. The host's other largest moves are N by 0.43 Å. The largest moments, in μB, are 3.83 on Fe, 0.34 on N, 0.15 on N and 0.15 on N.", "nearest_atoms_Å": ["Fe -0.77 0.44 -1.21", "N -0.95 0.55 0.62", "N 0.84 -0.49 -1.89", "N -2.40 -0.49 -1.90", "N -0.78 2.33 -1.90", "N 2.50 0.56 0.58", "N 0.77 -2.45 0.58", "N 0.77 -0.45 3.53"]}, "Bader_charges_and_volumes_in_r²SCAN": "Fe +1.48 e and 9.5 Å³; the perfect host's Al +2.50 e and 3.7 Å³; the perfect host's N -2.50 e and 17.1 Å³", "elastic_dipole_eV": {"r²SCAN": [25.5, 25.6, -10.7, 0.1, -0.2, 0.0], "HSE06": [26.7, 26.7, -9.9, 0.2, -0.3, 0.0], "PBEsol": [23.5, 23.6, -12.0, -0.1, 0.2, 0.1]}, "relaxation_volume_Å3": {"r²SCAN": 9.1, "HSE06": 9.8, "PBEsol": 8.0}, "relaxation_volume_with_the_Fermi_level_at_the_conduction_band_Å3": {"r²SCAN": -11.1, "HSE06": -11.2, "PBEsol": -11.8}}, "saddle": {"charge": -3, "net_spin_μB": 5, "structure_in_r²SCAN": {"point_group_within_0.04_Å": "m", "in_words": "One Fe has 4 N at 1.90 to 2.00 Å and 1 Al at 2.52 Å, and lies 0.21 Å from a site of Al, which in the perfect crystal has 4 neighbours at a mean 1.89 Å. One Al lies between the sites, with 1 N at 1.75 Å and 1 Fe at 2.52 Å. A site of Al, which in the perfect crystal has 4 neighbours at a mean 1.89 Å, is empty, with 4 N at 1.90 to 2.10 Å from its middle. A site of Al, which in the perfect crystal has 4 neighbours at a mean 1.89 Å, is empty, with 4 N at 1.91 to 2.08 Å from its middle. The largest moments, in μB, are 3.71 on Fe, 0.27 on N, 0.27 on N and 0.18 on N.", "nearest_atoms_Å": ["Al -0.37 0.21 0.23", "Fe 1.80 -1.04 -0.06", "N -1.62 0.93 -0.77", "N 0.14 -1.76 -0.65", "N 1.58 0.76 -0.65", "N 3.34 -1.93 -0.74", "N 0.03 1.61 1.87", "N -1.38 -0.83 1.87", "N 1.66 -0.96 1.93", "N -3.20 -1.93 -0.73", "N 0.06 3.76 -0.72"]}, "Bader_charges_and_volumes_in_r²SCAN": "Fe +1.37 e and 9.1 Å³; Al +2.48 e and 4.1 Å³", "elastic_dipole_eV": {"r²SCAN": [21.9, 14.2, -8.7, -1.3, 2.3, -6.7], "HSE06": [22.9, 15.0, -8.0, -1.2, 2.1, -6.9], "PBEsol": [19.4, 12.6, -10.2, -1.2, 2.1, -5.9]}, "relaxation_volume_Å3": {"r²SCAN": 6.1, "HSE06": 6.6, "PBEsol": 4.8}, "relaxation_volume_with_the_Fermi_level_at_the_conduction_band_Å3": {"r²SCAN": -14.1, "HSE06": -14.3, "PBEsol": -15.0}}, "hop": {"largest_moves_between_its_ends": "Al by (1.5, 2.7, 0.0) Å", "barrier_eV": {"r²SCAN": 2.27, "HSE06": 2.35, "PBEsol": 1.96}, "migration_dipole_eV": {"r²SCAN": [-3.6, -11.3, 2.0, -1.3, 2.3, -6.7], "HSE06": [-3.8, -11.7, 1.9, -1.2, 2.1, -6.9], "PBEsol": [-4.1, -11.0, 1.8, -1.2, 2.1, -5.9]}, "migration_volume_Å3": {"r²SCAN": -3.0, "HSE06": -3.1, "PBEsol": -3.2}, "slopes_of_the_barrier": {"meV_per_%_of_biaxial_strain": {"(0 0 1)": {"r²SCAN": 161, "HSE06": 165, "PBEsol": 162}}, "meV_per_%_of_strain_under_uniaxial_stress": {"[1 0 0], [0 1 0]": {"r²SCAN": 8, "HSE06": 7, "PBEsol": 12}, "[1 1 0]": {"r²SCAN": 156, "HSE06": 161, "PBEsol": 145}}}, "classical_rates_with_an_assumed_prefactor_of_1e13_per_s": {"at_400_°C": {"log10_of_hops_per_s": {"r²SCAN": -4.0, "HSE06": -4.6, "PBEsol": -1.7}, "factor_at_1_GPa_of_pressure": {"r²SCAN": 1.4, "HSE06": 1.4, "PBEsol": 1.4}, "range_of_the_methods_in_decades": 2.9}, "at_1000_°C": {"log10_of_hops_per_s": {"r²SCAN": 4.0, "HSE06": 3.7, "PBEsol": 5.2}, "factor_at_1_GPa_of_pressure": {"r²SCAN": 1.2, "HSE06": 1.2, "PBEsol": 1.2}, "range_of_the_methods_in_decades": 1.5}}}, "agreement_of_the_methods": "Each of the defect's volumes and slopes has 3 methods. Of the 8 that aren't close to zero, they agree on every sign, and their range is a median 8% of the largest size.", "series_in_r²SCAN": {"hydrostatic_pressure": {"volume_change_%": [-1.5, 0.0, 1.5], "pressure_GPa": [3.24, 0.0, -3.05], "lowest_form": {"mean_distance_from_Fe_to_its_4_nearest_N_Å": [1.951, 1.961, 1.97], "mean_distance_from_an_empty_site_of_Al_to_its_neighbours_Å": [2.121, 2.149, 2.178]}, "saddle": {"mean_distance_from_Fe_to_its_4_nearest_N_Å": [1.92, 1.927, 1.934], "mean_distance_from_an_empty_site_of_Al_to_its_neighbours_less_any_that_has_left_its_site_Å": [1.968, 1.987, 2.007]}, "barrier_eV": [2.207, 2.266, 2.323]}, "biaxial_strain_on_(0 0 1)": {"strain_%": [-2.0, -1.0, 0.0, 1.0, 2.0], "stress_GPa": [-10.58, -5.08, 0.0, 4.68, 8.97], "volume_change_per_unit_strain": 1.45, "lowest_form": {"mean_distance_from_Fe_to_its_4_nearest_N_Å": [1.938, 1.949, 1.961, 1.972, 1.985], "mean_distance_from_an_empty_site_of_Al_to_its_neighbours_Å": [2.078, 2.113, 2.149, 2.183, 2.214]}, "saddle": {"mean_distance_from_Fe_to_its_4_nearest_N_Å": [1.915, 1.921, 1.927, 1.934, 1.94], "mean_distance_from_an_empty_site_of_Al_to_its_neighbours_less_any_that_has_left_its_site_Å": [1.951, 1.97, 1.987, 2.006, 2.025]}, "barrier_eV": [1.95, 2.107, 2.266, 2.427, 2.584]}, "uniaxial_stress_along_[1 0 0]_unless_another_is_named": {"strain_%": [-1.0, 0.0, 1.0], "stress_GPa": [-3.56, 0.0, 3.39], "volume_change_per_unit_strain": 0.52, "lowest_form": {"direction": ["[1 0 0]", null, "[1 1 0]"], "mean_distance_from_Fe_to_its_4_nearest_N_Å": [1.957, 1.961, 1.965], "mean_distance_from_an_empty_site_of_Al_to_its_neighbours_Å": [2.136, 2.149, 2.162]}, "saddle": {"direction": ["[1 1 0]", null, "[1 0 0]"], "mean_distance_from_Fe_to_its_4_nearest_N_Å": [1.926, 1.927, 1.93], "mean_distance_from_an_empty_site_of_Al_to_its_neighbours_less_any_that_has_left_its_site_Å": [1.981, 1.987, 1.994]}, "barrier_eV": [2.111, 2.266, 2.276]}}, "run_times": ["r²SCAN relaxation and search for lower states of the perfect supercell, in the DFT code (160 atoms): 79 s on 8 vCPUs (AMD EPYC).", "r²SCAN relaxation and search for lower states, in the DFT code (159 atoms): 243 s on 8 vCPUs (AMD EPYC).", "r²SCAN relaxations and searches for lower states under strain of the perfect supercell, in the DFT code, 4 runs (160 atoms): 119 to 241 s each on 8 vCPUs (AMD EPYC).", "r²SCAN relaxations and searches for lower states under strain, in the DFT code (159 atoms): 1,202 s on 8 vCPUs (AMD EPYC).", "r²SCAN saddle search and search for lower states, in the DFT code (159 atoms): 866 s on 8 vCPUs (AMD EPYC).", "r²SCAN saddle searches and searches for lower states under strain, in the DFT code (159 atoms): 1,267 s on 8 vCPUs (AMD EPYC).", "HSE06 relaxation and search for lower states of the perfect supercell, in the DFT code (160 atoms): 27 s on one H200.", "HSE06 relaxation and search for lower states, in the DFT code (159 atoms): 31 s on one H200.", "HSE06 saddle search and search for lower states, in the DFT code (159 atoms): 29 s on one H200.", "PBEsol relaxation and search for lower states of the perfect supercell, in the DFT code (160 atoms): 36 s on 8 vCPUs (AMD EPYC).", "PBEsol relaxation and search for lower states, in the DFT code (159 atoms): 105 s on 8 vCPUs (AMD EPYC).", "PBEsol saddle search and search for lower states, in the DFT code (159 atoms): 101 s on 8 vCPUs (AMD EPYC)."]}